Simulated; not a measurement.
{"formula": "Sr(OH)2", "space_group": "Pnma", "property": "effective masses", "method": {"name": "r²SCAN without spin–orbit coupling or phonons, as the bare bands' conductivity masses, averaged over each edge's carriers at 300 K", "program": "Our DFT code and BoltzTraP2 26.3.1", "known_error": "We have no test on bands as narrow as its holes', whose masses depend strongly on the functional, and whose real carriers often hop as small polarons, while in our tests the electrons' masses of 12 semiconductors were 8% off HSE06's."}, "notes": ["A carrier's mass is the harmonic mean over directions.", "The distance to the next band is the least at one k-point, among the states within 0.1 eV of the edge.", "Values are capped at 50 mₑ. A heavier mass is only rough, and the interpolation's noise can make it far too light.", "Coordinates of k are in the reciprocal axes of the conventional cell.", "The remaining notes are on the crystal's structure and ground state.", "The gap in r²SCAN is typically 20 to 30% too narrow, by our tests."], "structure": {"cell": {"a": 9.833, "b": 3.915, "c": 6.041}, "sites": [["Sr", "4c", 0.1602, 0.25, 0.102], ["O", "4c", 0.3737, 0.25, 0.8706], ["O", "4c", 0.3939, 0.25, 0.3473], ["H", "4c", 0.4093, 0.25, 0.1885], ["H", "4c", 0.4717, 0.25, 0.8718]], "relaxed_in": "r²SCAN", "starting_structure": "a calculated one from the Materials Project"}, "values": {"electron_mass_mₑ": 0.48, "electron_masses_by_direction_mₑ": {"along b": 0.43, "along a": 0.5, "along c": 0.5}, "electron_density_of_states_mass_mₑ": 0.47, "effective_density_of_conduction_states_at_300_K_per_cm3": 8.1e+18, "conduction_bottom_at": "Γ", "distance_to_the_next_conduction_band_eV": 1.26, "hole_mass_mₑ": 4.2, "hole_masses_by_direction_mₑ": {"along b": 2.6, "along c": 3.1, "along a": "over 50"}, "hole_density_of_states_mass_mₑ": 7.2, "effective_density_of_valence_states_at_300_K_per_cm3": 4.8e+20, "valence_top_at": "zone-boundary point k = (0, 0, 0.5)", "distance_to_the_next_valence_band_eV": 0.0}, "ground_state": {"method": "r²SCAN", "program": "our DFT code", "energy_above_hull_meV_per_atom": 0, "magnetic_order": "none"}, "notes_on_the_results": {"notes": ["Holes, whose edge lies at the zone-boundary point k = (0, 0, 0.5): 2.64 mₑ along b, 3.13 along c and 72 along a, with a harmonic mean of 4.21. Their density-of-states mass, with all bands and valleys, is 7.20 mₑ. Two bands meet at the edge.", "The remaining notes are on the crystal's structure and ground state.", "An estimate puts this formula's other structure higher. It rests on a stored DFT result in ABINIT's r²SCAN, shifted by a fit to the scale of our DFT code's r²SCAN. Only the shift depends on a structure that a learned potential relaxed."]}, "run_times": {"this_property": ["Our DFT code, r²SCAN single point with band energies, 5 runs (20 atoms, 40 k-points): from 7 s (bands at 48 k-points) to 16 s (bands at 280 k-points) on 16 vCPUs (AMD EPYC), summing to 50 s.", "Our DFT code, r²SCAN single point with band energies (20 atoms, 40 k-points, bands at 29 k-points): 8 s on 4 vCPUs (AMD EPYC).", "BoltzTraP2, band interpolation and Boltzmann transport (20 atoms, 9 bands, 409 irreducible k-points): 23 s on 4 vCPUs (AMD EPYC).", "Together these used 15 vCPU-minutes."]}}